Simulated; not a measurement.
{"series": "Ge on C in 3C-SiC", "what_changes": "the dopant's concentration, and with it the shape of its ordered array", "about": "These values are gathered from the members' own records, and the series may have further members that aren't given here. A pair of members is compared in the methods that have both. The methods disagree on it if two put it in opposite orders, each by more than any stated margin, and it's otherwise too close to tell if one is within that margin. Signs are counted likewise. A percentage is null where the mean size is within the margin. Agreement between methods doesn't show that they're right.", "quantities": [{"quantity": "free electrons for each dopant, with holes negative", "methods_and_checks": ["Plane-wave PAW calculations in VASP 6.6.1 (our patched build) of ordered supercells with the undoped lattice, on r²SCAN's structures (with rVV10 in a layered host), with no spin–orbit coupling. Our own script unfolds their bands onto the host's."], "members": [{"member": "0.926% of the C sites (4.5×10²⁰ cm⁻³)", "note": "In r²SCAN, TASK and LAK a band edge isn't well defined.", "r²SCAN": 0.0, "TASK": 0.0, "LAK": 0.0}, {"member": "1.56% of the C sites (7.6×10²⁰ cm⁻³)", "note": "In HSE06, r²SCAN, TASK and LAK a band edge isn't well defined.", "HSE06": 0.0, "r²SCAN": 0.0, "TASK": 0.0, "LAK": 0.0}, {"member": "3.12% of the C sites (1.5×10²¹ cm⁻³)", "note": "In HSE06, r²SCAN, TASK and LAK a band edge isn't well defined.", "HSE06": 0.0, "r²SCAN": 0.0, "TASK": 0.0, "LAK": 0.0}, {"member": "3.7% of the C sites (1.8×10²¹ cm⁻³)", "note": "In HSE06, r²SCAN, TASK and LAK a band edge isn't well defined.", "HSE06": 0.0, "r²SCAN": 0.0, "TASK": 0.0, "LAK": 0.0}, {"member": "6.25% of the C sites (3.0×10²¹ cm⁻³)", "note": "In HSE06, r²SCAN, TASK and LAK a band edge isn't well defined.", "HSE06": 0.0, "r²SCAN": 0.0, "TASK": 0.0, "LAK": 0.0}], "agreement": {"margin": 0.15, "all methods": {"on_each_member's_sign": {"agree": 0, "disagree": 0, "too_close_to_tell": 5}, "on_each_pair's_order": {"agree": 0, "disagree": 0, "too_close_to_tell": 10}}, "TASK against r²SCAN": {"on_each_member's_sign": {"agree": 0, "disagree": 0, "too_close_to_tell": 5}, "on_each_pair's_order": {"agree": 0, "disagree": 0, "too_close_to_tell": 10}, "mean_difference": 0.0, "mean_absolute_difference_as_percent_of_the_mean_size": null, "mean_absolute_difference_in_changes_between_members_as_percent_of_their_mean_size": null}, "LAK against r²SCAN": {"on_each_member's_sign": {"agree": 0, "disagree": 0, "too_close_to_tell": 5}, "on_each_pair's_order": {"agree": 0, "disagree": 0, "too_close_to_tell": 10}, "mean_difference": 0.0, "mean_absolute_difference_as_percent_of_the_mean_size": null, "mean_absolute_difference_in_changes_between_members_as_percent_of_their_mean_size": null}, "HSE06 against r²SCAN": {"on_each_member's_sign": {"agree": 0, "disagree": 0, "too_close_to_tell": 4}, "on_each_pair's_order": {"agree": 0, "disagree": 0, "too_close_to_tell": 6}, "mean_difference": 0.0, "mean_absolute_difference_as_percent_of_the_mean_size": null, "mean_absolute_difference_in_changes_between_members_as_percent_of_their_mean_size": null}}}, {"quantity": "the gap between the cell's own filled and empty bands, at the undoped lattice, in eV", "methods_and_checks": ["Plane-wave PAW calculations in VASP 6.6.1 (our patched build) of ordered supercells with the undoped lattice, on r²SCAN's structures (with rVV10 in a layered host), with no spin–orbit coupling. Our own script unfolds their bands onto the host's. It's over the k-points that were run, and counts the dopant's own bands. It's negative where they overlap, and isn't given where the carriers are clearly free or a band is partly filled."], "members": [{"member": "0.926% of the C sites (4.5×10²⁰ cm⁻³)", "note": "In r²SCAN, TASK and LAK a band edge isn't well defined.", "r²SCAN": 1.355, "TASK": 1.587, "LAK": 1.722}, {"member": "1.56% of the C sites (7.6×10²⁰ cm⁻³)", "note": "In HSE06, r²SCAN, TASK and LAK a band edge isn't well defined.", "HSE06": 1.605, "r²SCAN": 1.134, "TASK": 1.352, "LAK": 1.488}, {"member": "3.12% of the C sites (1.5×10²¹ cm⁻³)", "note": "In HSE06, r²SCAN, TASK and LAK a band edge isn't well defined.", "HSE06": 1.487, "r²SCAN": 1.018, "TASK": 1.223, "LAK": 1.35}, {"member": "3.7% of the C sites (1.8×10²¹ cm⁻³)", "note": "In HSE06, r²SCAN, TASK and LAK a band edge isn't well defined.", "HSE06": 1.353, "r²SCAN": 0.895, "TASK": 1.106, "LAK": 1.241}, {"member": "6.25% of the C sites (3.0×10²¹ cm⁻³)", "note": "In HSE06, r²SCAN, TASK and LAK a band edge isn't well defined.", "HSE06": 1.08, "r²SCAN": 0.618, "TASK": 0.771, "LAK": 0.902}], "agreement": {"margin": 0.01, "all methods": {"on_each_member's_sign": {"agree": 5, "disagree": 0}, "on_each_pair's_order": {"agree": 10, "disagree": 0}}, "TASK against r²SCAN": {"on_each_member's_sign": {"agree": 5, "disagree": 0}, "on_each_pair's_order": {"agree": 10, "disagree": 0}, "mean_difference": 0.204, "mean_absolute_difference_as_percent_of_the_mean_size": 20.3, "mean_absolute_difference_in_changes_between_members_as_percent_of_their_mean_size": 10.0}, "LAK against r²SCAN": {"on_each_member's_sign": {"agree": 5, "disagree": 0}, "on_each_pair's_order": {"agree": 10, "disagree": 0}, "mean_difference": 0.337, "mean_absolute_difference_as_percent_of_the_mean_size": 33.5, "mean_absolute_difference_in_changes_between_members_as_percent_of_their_mean_size": 11.0}, "HSE06 against r²SCAN": {"on_each_member's_sign": {"agree": 4, "disagree": 0}, "on_each_pair's_order": {"agree": 6, "disagree": 0}, "mean_difference": 0.465, "mean_absolute_difference_as_percent_of_the_mean_size": 50.8, "mean_absolute_difference_in_changes_between_members_as_percent_of_their_mean_size": 2.8}}}, {"quantity": "the lattice's mean linear strain over the dopants' density, in Å³", "methods_and_checks": ["r²SCAN in VASP 6.6.1 (our patched build): the stress of an ordered supercell, relaxed at the undoped lattice, over the host's stiffness. Against measured lattices, for 17 dopants in Si, Ge, diamond, GaAs, GaSb and two oxides, the median error in the strain over the dopants' density was 0.25 Å³, or 9%, with every sign right, which passed our check. In those oxides, Nb's in SrTiO₃ was 1% too large, and Sn's in In₂O₃ 37% too small. It has no layered host."], "members": [{"member": "0.926% of the C sites (4.5×10²⁰ cm⁻³)", "note": "In r²SCAN, TASK and LAK a band edge isn't well defined.", "r²SCAN": 5.56}, {"member": "1.56% of the C sites (7.6×10²⁰ cm⁻³)", "note": "In HSE06, r²SCAN, TASK and LAK a band edge isn't well defined.", "r²SCAN": 5.66}, {"member": "3.12% of the C sites (1.5×10²¹ cm⁻³)", "note": "In HSE06, r²SCAN, TASK and LAK a band edge isn't well defined.", "r²SCAN": 5.65}, {"member": "3.7% of the C sites (1.8×10²¹ cm⁻³)", "note": "In HSE06, r²SCAN, TASK and LAK a band edge isn't well defined.", "r²SCAN": 5.79}, {"member": "6.25% of the C sites (3.0×10²¹ cm⁻³)", "note": "In HSE06, r²SCAN, TASK and LAK a band edge isn't well defined.", "r²SCAN": 5.69}]}]}